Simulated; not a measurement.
{"formula": "Hf2IrCu", "space_group": "P4/mmm", "property": "relaxed structure and formation energy", "method": {"name": "r²SCAN", "program": "dft", "known_error": "On alloys and other crystals with few anions or none in our tests, it missed measured formation enthalpies by 0.05 eV per atom and volumes by 1.5% on average. Its competing phases and elements may have used any of our builds. Put on one zero, their energies agreed within 0.13 meV per atom in nine of ten, but about one magnetic run in fifty ended in another state."}, "notes": ["A learned potential took the relaxation's first steps, and DFT finished it. No distortion of lower symmetry was looked for, except any that an order of spins or orbitals brings, so the crystal may be unstable against one.", "The values with spin–orbit coupling rest on a further run, with no atom moved. All the others leave it out.", "The hull is built from a list of measured and predicted phases of these elements, in the same method. Most of those were relaxed by a learned potential and then loosely by DFT, which in a few left the potential's cell as it was.", "In our tests the cohesive energies of 22 transition metals missed by 0.4 eV per atom on average, and a compound carries its elements' errors in proportion.", "The states at the Fermi level are averaged over about 0.1 eV.", "The formation energy is relative to hcp Hf, fcc Ir and fcc Cu."], "structure": {"cell": {"a": 4.687, "c": 3.11}, "sites": [["Hf", "2e", 0, 0.5, 0.5], ["Ir", "1a", 0, 0, 0], ["Cu", "1c", 0.5, 0.5, 0]], "relaxed_in": "r²SCAN", "before_relaxation": {"source": "a calculated one from the Alexandria database", "space_group": "P4/mmm", "cell": {"a": 4.625, "c": 3.246}, "sites": [["Hf", "2e", 0, 0.5, 0.5], ["Ir", "1a", 0, 0, 0], ["Cu", "1c", 0.5, 0.5, 0]]}}, "values": {"formation_energy_eV_per_atom": -0.599, "energy_above_hull_meV_per_atom": 62, "cohesive_energy_eV_per_atom": 6.54, "band_gap_eV": 0.0, "states_at_fermi_level_per_eV_per_atom": 0.7, "unenhanced_sommerfeld_coefficient_mJ_per_K2_per_mol_of_atoms": 1.64, "density_g_per_cm3": 14.89, "volume_Å3_per_atom": 17.08, "magnetic_order": "none", "formation_energy_with_spin_orbit_eV_per_atom": -0.609, "band_gap_with_spin_orbit_eV": 0.0, "states_at_fermi_level_with_spin_orbit_per_eV_per_atom": 0.69, "dimensions_of_bonding": 3, "is_polar": false, "nearest_neighbours_Å": {"Hf–Cu": 2.81, "Hf–Ir": 2.81}, "neighbours": {"Hf": "4 Ir at 2.81 Å, 4 Cu at 2.81 Å and 6 Hf (2 at 3.11 and 4 at 3.31 Å)", "Ir": "8 Hf at 2.81 Å, 2 Ir at 3.11 Å and 4 Cu at 3.31 Å", "Cu": "8 Hf at 2.81 Å, 2 Cu at 3.11 Å and 4 Ir at 3.31 Å"}, "lowest_mixture_of_other_formulas": [{"formula": "Hf2Ir", "space_group": "Pnma", "share_of_atoms": 0.417, "formation_energy_eV_per_atom": -0.812, "structure_is_from": "OQMD"}, {"formula": "Hf3Ir2Cu", "space_group": "P2_1/m", "share_of_atoms": 0.333, "formation_energy_eV_per_atom": -0.786, "structure_is_from": "our own calculations"}, {"formula": "Hf2Cu7", "space_group": "C2/m", "share_of_atoms": 0.25, "formation_energy_eV_per_atom": -0.168, "structure_is_by_analogy": true}], "energy_above_that_mixture_meV_per_atom": 43}, "notes_on_the_results": {"notes": ["The crystal lies 62 meV per atom above another structure of this formula, one built by analogy with a form of Hf₂IrGa, in space group P2_1/m. That structure has a formation energy of −0.662 eV per atom and 17.5 Å³ per atom, and is listed with 8 atoms in its primitive cell. On its own mesh of k-points, that structure's gap is zero in r²SCAN.", "No lower state came from starting with parallel or opposed spins."]}, "run_times": {"relaxation_and_ground_state": ["The learned potential PET-MAD, first guess at the structure, which DFT may not use (4 atoms): 9 s on 4 vCPUs (AMD EPYC).", "r²SCAN single point, 11 runs: from 7 s (4 atoms, 175 k-points, spin-polarised) to 47 s (8 atoms, 224 k-points, spin-polarised, light settings) on 4 vCPUs (Intel Xeon), summing to 3.1 min.", "r²SCAN relaxation (4 atoms, 512 k-points, 8 steps): 19 s on 4 vCPUs (Intel Xeon).", "r²SCAN relaxation (4 atoms, 2,940 k-points, 8 steps): 22 s on 16 vCPUs (Intel Xeon).", "r²SCAN single point with band energies (4 atoms, 648 k-points, bands at 301 k-points): 18 s on 4 vCPUs (Intel Xeon).", "r²SCAN single point with density of states (4 atoms, 2,000 k-points): 20 s on 4 vCPUs (Intel Xeon).", "r²SCAN+SOC single point with density of states (4 atoms, 2,000 k-points): 22 s on 16 vCPUs (Intel Xeon).", "Together these used 29 vCPU-minutes."]}}